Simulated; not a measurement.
{"formula": "Ag2Si2O5", "space_group": "Pbcn", "property": "large polarons", "method": {"name": "r²SCAN, by Fröhlich's model and Feynman's solution of it, from the band masses, the Born charges and the vibrations at Γ", "program": "dft", "known_error": "In our tests on six simple semiconductors and halides, the electrons' coupling lay within 20% of the value that follows from measurements in five (listed by Devreese, arXiv:cond-mat/0004497) and was half of it in CuCl (whose measured phonon we took from memory), and holes, edges of d or f bands and compounds of Pb, Bi or Po weren't tested."}, "notes": ["Masses are in electron masses, at the polar phonons' energy from each band edge, and α is the Fröhlich coupling. The model leaves out short-range forces, which can trap a carrier whatever its α.", "Here k is in the reciprocal vectors of the cell that is given.", "The remaining notes are on the crystal's structure and ground state.", "r²SCAN puts Cu's and Ag's filled d levels too high, so such a compound's gap is typically 0.8 to 1.5 eV too narrow, and can close."], "caution": "Some of these results are doubtful; see the notes after them.", "structure": {"cell": {"a": 6.337, "b": 4.922, "c": 16.201}, "sites": [["Ag", "8d", 0.1163, 0.2285, 0.0384], ["Si", "8d", 0.1076, 0.2352, 0.8381], ["O", "4c", 0, 0.7037, 0.25], ["O", "8d", 0.0453, 0.3041, 0.586], ["O", "8d", 0.1751, 0.0855, 0.3434]], "relaxed_in": "r²SCAN", "starting_structure": "a calculated one from the Materials Cloud three-dimensional crystals database, as copied in the data set Massive Atomic Diversity"}, "values": {"electron_frohlich_coupling": null, "electron_polaron_binding_meV": null, "electron_polaron_mass_m_e": null, "hole_frohlich_coupling": null, "hole_polaron_binding_meV": null, "hole_polaron_mass_m_e": null, "mean_longitudinal_polar_phonon_meV": null}, "ground_state": {"method": "r²SCAN", "program": "dft", "energy_above_hull_meV_per_atom": 40, "magnetic_order": "none"}, "notes_on_the_results": {"notes": ["A vibration at Γ is imaginary, at 27i cm⁻¹, so the crystal would distort. That vibration's kinetic energy is 71% Ag and 19% O.", "ε∞ is 3.19. What follows is for the undistorted crystal, and leaves out any vibration that stays imaginary with the long wave's own field. By the others, 1/ε∞ − 1/ε₀, as a mean over directions, is 0.194. The longitudinal polar modes that screen most lie between 11 and 147 meV. One mean stands for them only roughly. Of all this, only ε∞ counts as a value.", "Electrons, at Γ: the conductivity mass is 0.62, and α uses ⟨√m⟩² = 0.62. Summed over the polar modes, α is 3.29, and with a mean phonon of 39 meV the length √(ħ/2mω) is 12.5 Å. The polaron is bound by 134 meV, and its mass is 1.3. None of these numbers for the electrons counts as a value, since the crystal would distort.", "Holes, at a point near k = (0, 0.47, 0): the conductivity mass is 1.2, and α uses ⟨√m⟩² = 3.5, over 2 bands. Summed over the polar modes, α is 7.74, and with a mean phonon of 39 meV the length √(ħ/2mω) is 5.3 Å. The polaron is bound by 363 meV, and its mass is 3.8. With the band's anisotropy, the coupling is taken to add to the polaron's mass as α = 4.56 would in a round band. The bands' mixing, which is left out, would make the polaron heavier. By direction and band, the masses run from about 1.8 to 16 or more, so one mass stands for them only roughly. The polaron's binding and mass are unsure, since so strongly coupled a carrier may well trap itself and hop, which a large polaron's model doesn't describe. None of these numbers for the holes counts as a value, since the crystal would distort, and since in some directions their band turns back short of the energy at which its mass is fitted, which can make the conductivity mass several times too light."]}, "run_times": {"this_property": ["r²SCAN DFPT Γ-point phonons, permittivity and Born charges with their ground state (36 atoms, 40 k-points, further k-points of its own for the field's response): 4.4 min on 16 vCPUs (AMD EPYC).", "r²SCAN single point with band energies, 2 runs (36 atoms, 24 k-points): 20 s (bands at 56 k-points) and 35 s (bands at 98 k-points) on 16 vCPUs (AMD EPYC).", "Together these used 86 vCPU-minutes."]}}